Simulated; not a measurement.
{"material": "Yb on GaSb(001)", "family": "semiconductors under one contact", "design": {"semiconductor": "GaSb", "face": "(001)", "contact": "Yb"}, "name": "Yb on GaSb(001)", "semiconductor": "GaSb", "semiconductor_face": "(001)", "contact": "Yb", "contact_structure": "fcc", "contact_space_group": "Fm-3m", "spin": "none, so any magnetic order is left out", "terminating_element": null, "segregated_element": null, "method": "Periodic cells of alternating semiconductor and contact, each with two interfaces and its own orientation of the contact, which takes the strain. The learned potential PET-MAD chose each cell's endings and arrangement. Our DFT code then relaxed all but the semiconductor's middle in r²SCAN (PAW, 480 eV). A barrier joins r²SCAN's Fermi level to the bulk's HSE06 band edges through the electrostatic potential in that middle, with spin–orbit coupling in the valence edge. It and the interface energy are means of the cell's two interfaces. The interface energy is against the bulk semiconductor and the strained contact, whose strain energy is r²SCAN's, at the chemical potentials given, which are in the middle of any range that is left free, and against the pure element for any added atoms. What any stress in that crystal adds to their difference is taken out. The comparison with measurements doesn't test that strain energy. The interface energy with no reservoir has each cell at the potentials that favour it least, of those that the two crystals allow. A relaxation has settled once its forces are under 0.12 eV/Å and the next step promises under 0.03 eV, or once they are under 0.35 eV/Å and two steps have gained under 0.03 eV.", "check_against_measurements": {"summary": "The calculated electron barriers were compared with 84 published values, for cleanly laid metals and a few silicides on 16 semiconductors, and their difference between two semiconductors under one contact was 0.42 eV off (root mean square), or 0.38 eV without two partly finished cases. Diamond, SiC, GaN and ZnO were then set aside, as their barriers had been 0.6 to 1.2 eV off in separate checks of changing the contact, and on the other eleven it was 0.30 eV off, against 0.58 eV for predicting none, with barriers that were 0.16 eV too low on average, and nearly 0.4 eV on ZnS, ZnTe and CdTe. The difference between two contacts on one III–V crystal was worse than predicting none, and so was that between two nitrides or other such compounds on Si or Ge. On Ge, counting a later comparison, six of the seven contacts that were calculated under 0.35 eV measure 0.49 to 0.60. The ordered alloys, InAs, GaSb, AlSb, AlP, BP, BAs, BeTe, CdSe, the polar faces of CdS, compound contacts on any of these but Si and Ge, hole barriers, interface energies and the effect of changing the face are unchecked.", "properties": {"electron barrier": {"bar": "missed, with an error in a change of 0.42 eV, against a bar of 0.40 and 1.50 for predicting no change, once two partly finished cases are counted", "least_change_taken_as_resolved": "0.45 eV"}}, "failed": {"a barrier's change between two contacts on one III–V crystal": "an error in a change of 0.22 eV, against a bar of 0.40 and 0.17 for predicting no change", "a barrier's change between two nitrides or other such compounds on Si or Ge": "an error in a change of 0.36 eV, against a bar of 0.40 and 0.26 for predicting no change"}}, "notes": ["every interface is clean and at 0 K; the search lets the outer 3 to 4 Å of each crystal mix, which for a reactive metal can take up most or all of the contact, as that may be only 11 Å thick", "the search is short and can miss the lowest arrangement, and the barriers have no image lowering or band bending", "the k-mesh is shifted to leave out the zone's centre, so states at a band's very edge aren't sampled; a negative barrier means that the Fermi level lies in the band, and its size is rough", "VASP supplied the band edges' small steps from the k-mesh to the true extrema, and the spin–orbit shift"], "caution": "Some of these results are doubtful; see the notes after them.", "electron_barrier_eV": 0.22, "hole_barrier_eV": 0.32, "hse06_band_gap_eV": 0.54, "interface_energy_J_per_m2": -2.79, "interface_energy_with_no_reservoir_J_per_m2": -2.79, "values_are": "means over the cells", "cells_without_a_result": 0, "barrier_standard_error_eV": 0.34, "barrier_standard_error_is": "from the difference between a cell's two interfaces", "chemical_potentials_against_the_elements_eV": {"Ga": -0.23, "Sb": -0.23, "Yb": 0.0}, "cells": [{"contact_face": "(111)", "contact_strains_percent": [0.1, -3.7], "area_angstrom2": 56.4, "formula": "Ga26Sb26Yb28", "electron_barrier_eV": 0.22, "hole_barrier_eV": 0.32, "interface_energy_J_per_m2": -2.79, "rough_electron_barriers_at_the_semiconductors_upper_and_lower_faces_from_the_field_in_its_middle_eV": [-0.13, 0.56], "k_mesh": [6, 4, 1], "largest_force_eV_per_angstrom": 0.056, "relaxation_settled": true, "thickest_mixed_layer_angstrom": 7.1, "contact_atoms": 28, "contact_atoms_over_3.6_angstrom_from_the_semiconductors": 3, "structure_from_the_learned_potential": {"lattice_angstrom": [[4.336, 4.336, 0.0], [-8.672, 4.336, 0.0], [-1.099, 1.124, 44.496]], "species": ["Ga", "Sb", "Sb", "Yb", "Yb", "Yb", "Sb", "Ga", "Yb", "Ga", "Yb", "Yb", "Yb", "Sb", "Sb", "Sb", "Ga", "Ga", "Ga", "Sb", "Sb", "Sb", "Ga", "Ga", "Ga", "Sb", "Sb", "Sb", "Ga", "Ga", "Ga", "Sb", "Sb", "Sb", "Ga", "Ga", "Ga", "Sb", "Sb", "Sb", "Ga", "Ga", "Ga", "Sb", "Sb", "Sb", "Ga", "Ga", "Ga", "Sb", "Sb", "Sb", "Yb", "Yb", "Yb", "Ga", "Ga", "Ga", "Ga", "Yb", "Yb", "Yb", "Sb", "Sb", "Ga", "Yb", "Yb", "Yb", "Yb", "Yb", "Yb", "Yb", "Yb", "Yb", "Yb", "Yb", "Yb", "Yb", "Yb", "Yb"], "cartesian_positions_angstrom": [[-5.433, 5.754, -16.956], [-1.612, 1.382, -16.484], [-1.017, 7.472, -17.174], [0.859, 3.175, -16.58], [-3.606, 7.807, -15.2], [-3.786, 3.959, -14.343], [-6.331, 6.177, -13.998], [-1.205, 5.73, -13.98], [1.956, 4.934, -13.487], [-6.572, 3.788, -12.608], [-4.413, 6.485, -11.265], [0.17, 2.172, -11.262], [-4.42, 2.21, -10.919], [2.202, 4.392, -10.199], [-2.174, 4.329, -10.27], [-6.491, 4.412, -9.89], [-0.024, 4.322, -8.5], [4.253, 4.339, -8.414], [-4.188, 4.353, -8.409], [-4.344, 6.51, -6.895], [-0.006, 2.185, -6.924], [0.012, 6.485, -6.929], [-2.168, 2.168, -5.366], [-2.168, 6.504, -5.366], [2.168, 2.168, -5.366], [-2.168, 4.336, -3.833], [-6.504, 4.336, -3.833], [2.168, 4.336, -3.833], [4.336, 4.336, -2.3], [0.0, 4.336, -2.3], [-4.336, 4.336, -2.3], [0.0, 2.168, -0.766], [0.0, 6.504, -0.766], [-4.336, 6.504, -0.766], [-2.168, 6.504, 0.766], [2.168, 2.168, 0.766], [-2.168, 2.168, 0.766], [-6.504, 4.336, 2.3], [2.168, 4.336, 2.3], [-2.168, 4.336, 2.3], [0.0, 4.336, 3.833], [-4.336, 4.336, 3.833], [0.0, 0.0, 3.833], [0.0, 6.504, 5.366], [-4.336, 6.504, 5.366], [0.0, 2.168, 5.366], [2.173, 2.176, 6.877], [-2.163, 2.294, 6.9], [-2.172, 6.384, 6.925], [2.241, 4.376, 8.409], [-6.509, 4.317, 8.472], [-2.165, 4.334, 8.692], [-4.326, 2.172, 9.756], [-4.386, 6.547, 9.849], [0.105, 2.21, 9.749], [-6.523, 4.426, 11.22], [2.222, 4.658, 11.155], [-2.314, 6.414, 12.196], [2.233, 2.361, 12.395], [-4.291, 4.108, 13.333], [0.017, 0.368, 13.452], [-0.238, 4.326, 12.987], [-2.63, 1.679, 15.078], [-2.701, 6.426, 15.149], [-7.692, 4.421, 16.765], [-4.575, 3.418, 17.187], [-0.852, 4.027, 16.534], [2.614, 2.452, 15.626], [-7.635, 2.217, 18.993], [-1.742, 0.806, 18.251], [-6.86, 5.778, 19.81], [-3.192, 6.491, 22.884], [-0.763, 4.085, 20.252], [-1.518, 0.437, 22.02], [-4.251, 3.228, 21.282], [-0.706, 3.809, 23.98], [-5.514, 9.149, 25.787], [-3.538, 5.9, 26.838], [-4.297, 2.834, 25.182], [-6.588, 5.675, 24.095]]}, "structure_relaxed_in_r2scan": {"lattice_angstrom": [[4.336, 4.336, 0.0], [-8.672, 4.336, 0.0], [-1.126, -0.236, 42.4]], "species": ["Ga", "Sb", "Sb", "Yb", "Yb", "Yb", "Sb", "Ga", "Yb", "Ga", "Yb", "Yb", "Yb", "Sb", "Sb", "Sb", "Ga", "Ga", "Ga", "Sb", "Sb", "Sb", "Ga", "Ga", "Ga", "Sb", "Sb", "Sb", "Ga", "Ga", "Ga", "Sb", "Sb", "Sb", "Ga", "Ga", "Ga", "Sb", "Sb", "Sb", "Ga", "Ga", "Ga", "Sb", "Sb", "Sb", "Ga", "Ga", "Ga", "Sb", "Sb", "Sb", "Yb", "Yb", "Yb", "Ga", "Ga", "Ga", "Ga", "Yb", "Yb", "Yb", "Sb", "Sb", "Ga", "Yb", "Yb", "Yb", "Yb", "Yb", "Yb", "Yb", "Yb", "Yb", "Yb", "Yb", "Yb", "Yb", "Yb", "Yb"], "cartesian_positions_angstrom": [[-5.824, 6.493, -16.789], [-1.98, 1.4, -16.063], [-1.004, 8.034, -17.405], [-0.034, 3.568, -14.885], [-3.591, 8.025, -15.025], [-4.13, 3.559, -14.458], [-6.141, 6.242, -13.924], [-1.82, 5.86, -13.847], [2.659, 4.997, -12.998], [-7.153, 4.099, -12.38], [-4.374, 6.151, -11.149], [0.15, 2.156, -10.33], [-4.578, 1.845, -10.93], [2.271, 4.295, -10.061], [-2.054, 3.72, -12.142], [-6.447, 4.045, -9.806], [-0.463, 4.413, -8.497], [4.292, 4.227, -8.238], [-3.648, 4.277, -8.673], [-4.338, 6.324, -6.901], [0.004, 2.226, -6.908], [0.02, 6.552, -6.925], [-2.168, 2.168, -5.366], [-2.168, 6.504, -5.366], [2.168, 2.168, -5.366], [-2.168, 4.336, -3.833], [-6.504, 4.336, -3.833], [2.168, 4.336, -3.833], [4.336, 4.336, -2.3], [0.0, 4.336, -2.3], [-4.336, 4.336, -2.3], [0.0, 2.168, -0.766], [0.0, 6.504, -0.766], [-4.336, 6.504, -0.766], [-2.168, 6.504, 0.766], [2.168, 2.168, 0.766], [-2.168, 2.168, 0.766], [-6.504, 4.336, 2.3], [2.168, 4.336, 2.3], [-2.168, 4.336, 2.3], [0.0, 4.336, 3.833], [-4.336, 4.336, 3.833], [0.0, 0.0, 3.833], [0.0, 6.504, 5.366], [-4.336, 6.504, 5.366], [0.0, 2.168, 5.366], [2.171, 2.183, 6.883], [-2.169, 2.306, 6.933], [-2.194, 6.37, 6.961], [2.148, 4.378, 8.425], [-6.525, 4.348, 8.487], [-2.28, 4.319, 8.799], [-4.436, 2.097, 9.63], [-4.456, 6.75, 9.892], [0.022, 2.239, 9.739], [-6.706, 4.613, 11.169], [2.164, 4.768, 11.118], [-2.149, 6.586, 12.037], [2.085, 2.518, 12.366], [-4.081, 4.347, 12.814], [-0.027, 0.5, 13.341], [-0.116, 4.65, 13.116], [-2.518, 2.126, 14.76], [-2.902, 6.474, 14.893], [-7.844, 4.719, 16.369], [-4.794, 3.732, 16.335], [-1.04, 4.39, 16.65], [2.562, 2.761, 15.427], [-7.696, 2.469, 18.413], [-1.93, 1.164, 17.693], [-7.004, 6.06, 18.901], [-2.905, 6.43, 22.132], [-0.651, 4.155, 20.342], [-1.361, 0.482, 21.054], [-4.262, 3.412, 19.887], [-0.221, 3.732, 23.958], [-5.195, 8.808, 24.389], [-3.806, 5.265, 25.444], [-3.676, 2.614, 23.338], [-6.494, 5.669, 22.625]]}}], "notes_on_the_results": {"notes": ["Yb's 4f shell is in the valence; the metal's lattice, and so the strain energy that the interface energy rests on, depends on how that shell is treated", "a thin film of so reactive a metal may not keep the strain whose energy is taken out of the interface energy, and that strain energy is worth about 0.03 J/m², or 1% of the interface energy", "at electron barriers under 0.20 eV the Fermi level is inside r²SCAN's own conduction band, whose electrons may hold the barrier up", "in its cell the two crystals have mixed, so the interface isn't abrupt: the barrier there is that of the mixed layer found, and not of the contact's own crystal and face, and the interface energy includes the heat of that reaction, as far as this thin cell and short search let it go", "in cell 1 the thin contact has sheared, changed its structure or lost its order, as most atoms in its middle have left its crystal's sites, and the interface energy includes what that gained", "the learned potential has this contact's own cell up to 9% from r²SCAN's, so its choice of cells is less sure", "the calculated gap is 0.2 to 0.4 eV narrower than the measured one"]}, "run_times": ["structure search with the learned potential PET-MAD, 2 runs (80 to 100 atoms): 487 to 596 s each on 16 vCPUs (AMD EPYC).", "r²SCAN relaxation in our DFT code (80 atoms): 1,397 s on 16 vCPUs (AMD EPYC).", "r²SCAN single point in our DFT code (80 atoms): 1,432 s on 16 vCPUs (AMD EPYC).", "r²SCAN relaxation of the bulk contact, strained and unstrained, in our DFT code (1 atoms): 22 s on 4 vCPUs (AMD EPYC)."]}